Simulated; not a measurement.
{"material": "amorphous Ge₄₀As₂₆Se₃₄", "nominal_atomic_percent": {"As": 26.0, "Ge": 40.0, "Se": 34.0}, "how_its_cells_were_made": "A learned potential (a NEP) cooled 6 melts of about 100 atoms (starting temperature 1200 K) at 0.7 K/ps, under 0.3 GPa, and another, PET-MAD, annealed them. VASP, in r²SCAN+rVV10 without spin, then relaxed each glass's atoms and volume at 0 K. The melts were cooled under a load, which was chosen to bring six trial glasses near their measured densities. So fast a quench leaves more disorder than a real glass has, and the composition may really crystallise or unmix.", "cell": "Number 3 of 6. One cell's values scatter about the glass's.", "atoms_in_the_cell": {"As": 26, "Ge": 40, "Se": 34}, "structure": {"method": "A learned potential's quench, last relaxed in r²SCAN+rVV10 by our DFT code.", "cubic_cell_side_angstrom": 13.833, "positions_angstrom": {"As": [[12.84, 2.13, 13.5], [3.67, 2.98, 2.43], [6.27, 4.89, 13.24], [6.21, 0.12, 1.26], [13.22, 6.02, 12.04], [2.33, 0.53, 0.12], [8.83, 2.43, 5.51], [5.23, 2.26, 7.06], [4.1, 1.99, 10.53], [9.63, 0.46, 4.18], [9.11, 12.8, 6.09], [5.26, 6.29, 8.03], [13.23, 2.45, 3.19], [6.84, 12.78, 5.01], [10.58, 5.54, 6.85], [0.93, 0.11, 10.42], [5.46, 5.9, 11.12], [12.16, 0.36, 4.15], [10.67, 1.42, 0.56], [13.21, 6.66, 1.83], [7.49, 12.35, 2.61], [9.17, 1.2, 7.59], [6.67, 4.31, 7.35], [4.43, 1.44, 12.93], [4.23, 4.78, 4.06], [6.57, 1.95, 10.66]], "Ge": [[2.7, 6.26, 2.85], [8.34, 10.96, 8.82], [2.44, 12.78, 12.04], [0.04, 13.45, 5.8], [6.58, 1.48, 5.11], [5.57, 10.63, 5.94], [6.83, 4.23, 9.84], [12.77, 0.37, 11.83], [3.87, 13.17, 1.65], [11.15, 7.34, 11.75], [4.19, 3.67, 0.11], [2.23, 7.92, 6.61], [0.29, 11.97, 9.11], [1.23, 2.4, 8.9], [5.99, 10.4, 2.0], [10.98, 10.84, 11.92], [6.36, 5.53, 3.02], [3.74, 10.48, 9.97], [9.12, 0.49, 12.5], [12.97, 2.79, 5.7], [0.19, 6.37, 9.78], [1.59, 11.88, 4.58], [5.88, 1.98, 2.8], [11.0, 5.58, 1.94], [2.9, 10.38, 6.12], [9.45, 6.7, 8.69], [11.81, 3.83, 11.84], [13.51, 10.1, 10.67], [13.3, 6.66, 4.35], [5.83, 6.82, 0.94], [12.03, 11.97, 3.06], [9.76, 7.21, 3.51], [3.54, 4.4, 10.88], [10.27, 10.84, 4.5], [6.89, 0.97, 8.4], [11.17, 12.89, 0.9], [8.94, 6.38, 12.34], [12.76, 5.22, 7.97], [7.25, 7.81, 8.39], [11.25, 7.44, 5.45]], "Se": [[0.93, 4.8, 2.02], [10.16, 4.62, 13.71], [9.52, 9.38, 2.7], [6.99, 9.27, 10.21], [11.73, 9.65, 6.09], [3.2, 13.62, 3.92], [2.23, 4.45, 12.83], [7.92, 9.41, 6.75], [4.61, 7.34, 6.02], [9.24, 11.95, 13.66], [10.73, 0.2, 10.64], [0.44, 11.22, 2.58], [1.88, 10.42, 11.85], [7.89, 6.31, 4.68], [12.89, 12.17, 13.18], [10.91, 8.36, 9.58], [9.18, 4.82, 10.29], [2.25, 5.27, 9.05], [7.52, 3.6, 2.15], [1.31, 1.6, 6.38], [11.25, 8.95, 13.49], [12.63, 3.03, 8.97], [1.52, 8.01, 4.12], [6.29, 12.49, 8.4], [11.2, 3.77, 3.47], [3.53, 7.45, 0.99], [5.6, 9.16, 3.91], [0.71, 8.56, 9.06], [12.46, 12.73, 7.55], [6.94, 8.83, 0.34], [0.42, 5.01, 5.93], [4.59, 12.48, 11.16], [3.84, 10.91, 1.07], [2.51, 11.92, 8.06]]}}, "density": {"method": "The volume that VASP's r²SCAN+rVV10 gave after the learned potential's quench.", "known_error": "It was about 4% under the measured density in 32 chalcogenide glasses and films.", "g_per_cm3": 4.73}, "thermal_conductivity": {"method": "Calculated by the harmonic theory of Allen and Feldman, in r²SCAN+rVV10 without spin, by our plane-wave PAW DFT code. That relaxed the cell's atoms again at its volume, to 0.003 eV/Å, and found its force constants by perturbation theory, at 300 eV and Γ. They were interpolated to 4×4×4 wavevectors, with the long-ranged forces of the Born charges. A mode's diffusivity sums its couplings to the others by the heat flux, and we gave that sum's delta function a Gaussian's standard deviation of 0.46 meV, which is four spacings of the lower half of the modes. The modes have Bose–Einstein statistics, and the structure is frozen at every temperature. Anharmonicity, the long free paths of sound waves, any electrons' heat and a film's interfaces are left out.", "known_error": "It usually reads low, and it failed its check on changes. For about 35 chalcogenide glasses and films at room temperature, it gave a median of about 0.75 of the measured value, and 0.6 to 1.15 for eight in ten. Most bulk selenides read about 0.7, as did Ge₂Sb₂Te₅, the best-measured film, while one laboratory's films and two Te-rich glasses mostly read high. It followed the changes among bulk Ge–Ga–Se glasses, but among like tellurides it did worse than assuming none. Other temperatures are unchecked, and many such glasses soften or crystallise below 600 K.", "at_300_k_w_per_m_k": 0.197, "along_x_y_and_z_at_300_k_w_per_m_k": [0.17, 0.227, 0.194], "by_temperature_w_per_m_k": {"100 K": 0.175, "150 K": 0.187, "200 K": 0.193, "250 K": 0.195, "300 K": 0.197, "400 K": 0.199, "500 K": 0.199, "600 K": 0.2}}, "dielectric_response": {"method": "Perturbation theory in r²SCAN+rVV10 by our DFT code, on one shifted k-point, with the ions' part from the harmonic modes at Γ. One soft mode can dominate that part in a cell.", "known_error": "These weren't checked against measurements, and defect levels in a quenched cell's gap can inflate them. In 99 chalcogenide cells the electronic constant was a median 6% above that of a method in VASP, and the static one 9%. In this cell, the program warned that the k-points may be too few for this response.", "electronic_dielectric_constant": 14.8, "static_dielectric_constant": 21.4, "mean_born_charges_e": {"As": -0.45, "Ge": 1.87, "Se": -1.85}}, "run_times": ["r²SCAN+rVV10 relaxation, perturbation theory with a field and Allen–Feldman sums in our DFT code (100 atoms): 911 s on 16 vCPUs (AMD EPYC)."]}